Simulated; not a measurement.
{"formula": "VN", "space_group": "Fm-3m", "property": "electron–phonon coupling and superconductivity", "method": {"name": "An attempt at harmonic phonons and their coupling to the electrons by linear response in r²SCAN, without spin–orbit coupling", "program": "dft", "known_error": "In our tests, several metals that have been made had an imaginary phonon in PBEsol, and of the 48 that didn't, three had one in r²SCAN."}, "notes": ["The run wasn't on the structure given, but on the one to which it relaxes again in r²SCAN without moments.", "The remaining notes are on the crystal's structure and ground state.", "A real form can lie above another if it is made at high pressure or temperature. DFT can also misrank two forms, as r²SCAN puts rutile above anatase, and hcp Co above bcc.", "r²SCAN can give a metal moments that are too large, or that the real one lacks, and can choose the wrong order."], "caution": "The crystal's structure or ground state is in some doubt; see the notes after the results.", "values": {"electron_phonon_coupling_lambda": null, "superconducting_temperature_K": null}, "structure": {"cell": {"a": 4.148}, "sites": [["V", "4a", 0, 0, 0], ["N", "4b", 0.5, 0.5, 0.5]], "relaxed_in": "r²SCAN", "starting_structure": "a measured one from the Crystallography Open Database"}, "ground_state": {"method": "r²SCAN", "program": "dft", "energy_above_hull_meV_per_atom": 132, "magnetic_order": "antiferromagnetic"}, "notes_on_the_results": {"notes": ["No value is given. The ground state has moments, which a run in PBEsol didn't keep, and this calculation is of the crystal without them.", "In r²SCAN it has an imaginary harmonic phonon, of 9.7i meV at q = (0.6, 0.2, 0.2) in the reciprocal axes of the cell that is given. The crystal may distort, or be held by its atoms' own motion, or the functional may be wrong. In that phonon, V has 77% of the atoms' mean square displacement and N 23%. Of the mean square motion between V and its nearest neighbours (N), 17% is along the bonds and the rest across them. The run stops at the first plainly imaginary phonon, so any that it hadn't reached may be more so.", "The remaining notes are on the crystal's structure and ground state.", "The crystal lies 132 meV per atom above another structure of this formula, one from the Materials Project in space group P-6m2.", "In its magnetic order, a distortion strains the crystal by up to 2.0%, which is averaged out in the structure that is given."]}, "run_times": {"this_property": ["r²SCAN single point (2 atoms, 8×8×8 k-mesh): 1 s on 4 vCPUs (AMD EPYC).", "r²SCAN relaxation, 2 runs (2 atoms): 5 s (17×17×17 k-mesh, 5 steps) and 5 s (23×23×23 k-mesh, 3 steps) on 4 vCPUs (AMD EPYC).", "r²SCAN DFPT electron–phonon coupling with its ground state, Boltzmann resistivity and Eliashberg equations, stopped early after an imaginary phonon (2 atoms, 15×15×15 k-mesh, 5×5×5 q-mesh): 5.4 min on 16 vCPUs (Intel Xeon).", "Together these used 87 vCPU-minutes."]}}